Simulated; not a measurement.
{"formula": "V3RhIr2", "space_group": "P4/mmm", "property": "electric field gradients and quadrupole couplings", "method": {"name": "r²SCAN", "program": "dft", "known_error": "These runs use the DFT code's usual PAW data, as the ground state did."}, "notes": ["The gradients are for atoms at rest. Vzz is the tensor's principal value of largest size. A coupling is the size of eQVzz/h, for the isotope's tabulated quadrupole moment Q (Stone, IAEA, INDC(NDS)-0833, 2021). A site's number counts its element's sites in the structure's order.", "Spin–orbit coupling is left out, which can move the gradients at and beside Ir. In our tests it moved some heavy elements' by next to nothing, and Bi's in Bi₂Se₃ by over half.", "The gradients are those of the magnetic state, whose order, uneven filling of the orbitals or slight distortion can give a site a gradient or an asymmetry that the structure's symmetry forbids. Where it makes a site's atoms differ, the largest is given. An NQR line leaves out the hyperfine field of that order, which would split it."], "caution": "Some of these results are doubtful; see the notes after them.", "structure": {"cell": {"a": 2.752, "c": 10.831}, "sites": [["V", "1a", 0, 0, 0], ["V", "2g", 0, 0, 0.3331], ["Rh", "1d", 0.5, 0.5, 0.5], ["Ir", "2h", 0.5, 0.5, 0.1693]], "relaxed_in": "r²SCAN", "starting_structure": "a calculated one from the Alexandria database"}, "values": {"sites": {"V1": {"Vzz_1e21_V_per_m2": 1.24, "asymmetry": 0.0, "isotope": "51V", "quadrupole_coupling_size_MHz": 1.56, "highest_NQR_line_MHz": 0.335}, "V2": {"Vzz_1e21_V_per_m2": 0.52, "asymmetry": 0.0, "isotope": "51V", "quadrupole_coupling_size_MHz": 0.648, "highest_NQR_line_MHz": 0.139}, "Rh": {"Vzz_1e21_V_per_m2": 4.2, "asymmetry": 0.0}, "Ir": {"Vzz_1e21_V_per_m2": 8.15, "asymmetry": 0.0, "Vzz_axis": "along c", "isotope": "191Ir", "quadrupole_coupling_size_MHz": 161, "highest_NQR_line_MHz": 80.4}}}, "ground_state": {"method": "r²SCAN", "program": "dft", "energy_above_hull_meV_per_atom": 49, "magnetic_order": "ferromagnetic", "kind_of_order_is_decided_in_this_method": false}, "notes_on_the_results": {"notes": ["By Löwdin's projections in the DFT code, Ir's d orbitals hold 7.94 electrons, and dxy + dx²−y² − (dxz + dyz)/2 − dz² is −0.02, with z along the axis of Vzz. These counts move charge from anions to cations, so they compare only between sites with like neighbours, and to about 0.03 electron. A positive imbalance makes Vzz more positive, but uneven p orbitals, which aren't counted, often outweigh it.", "The gradient at Ir is less sure than the known error says.", "At V1, V2 and Rh, a coarser mesh of k-points may change the gradient by up to a quarter, or by 0.04 × 10²¹ V/m² where it is small.", "The remaining notes are on the crystal's structure and ground state.", "The magnetic order is undecided, since the lowest states are too close to rank with confidence. DFT often gives a metal weak moments that the real one lacks, so this one's may not be real."]}, "run_times": {"this_property": ["r²SCAN single point with electric field gradients (6 atoms, 4,840 k-points, spin-polarised): 2.4 min on 4 vCPUs (Intel Xeon).", "r²SCAN single point with electric field gradients on a coarser k-mesh as a check (6 atoms, 2,312 k-points, spin-polarised): 76 s on 4 vCPUs (Intel Xeon).", "r²SCAN single point (6 atoms, 1,296 k-points, spin-polarised): 48 s on 4 vCPUs (AMD EPYC).", "Together these used 18 vCPU-minutes."]}}